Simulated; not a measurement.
{"formula": "In2Cr2F7", "space_group": "Cmmm", "property": "relaxed structure and formation energy", "method": {"name": "r²SCAN+U+rVV10 (U = 1 eV on Cr)", "program": "dft", "known_error": "On oxides and halides with a U in our tests, it missed measured formation enthalpies by 0.03 eV per atom and volumes by 2% on average; but in 131 F-rich crystals, r²SCAN+rVV10, mostly without a U, made every volume smaller than the measured one, by 6% on average. Its competing phases and elements may have used any of our builds. Put on one zero, their energies agreed within 0.13 meV per atom in nine of ten, but about one magnetic run in fifty ended in another state."}, "notes": ["The hull is built from a list of measured and predicted phases of these elements, in the same method. Most of those were relaxed by a learned potential and then loosely by DFT, which in a few left the potential's cell as it was.", "The energies of the metals with a U, and of O₂, F₂ and Cl₂, each have a shift that is fitted to measured formation enthalpies.", "In our tests on fluorides of Cr and Co, the method favoured the metal's higher valence by about 0.2 eV per metal atom, which bears on the energy above the hull.", "The states at the Fermi level are averaged over about 0.1 eV.", "A label such as F1 counts that element's sites, in the structure's order.", "The formation energy is relative to fcc In, Cr's fitted energy and F₂'s fitted energy.", "Our list of phases has no other structure of this formula, so none was compared.", "r²SCAN+U+rVV10 can choose the wrong magnetic order, or give one to a crystal that really has none."], "caution": "Some of these results are doubtful; see the notes after them.", "structure": {"cell": {"a": 6.409, "b": 8.659, "c": 5.43}, "sites": [["In", "4g", 0.2762, 0, 0], ["Cr", "4j", 0, 0.2415, 0.5], ["F", "2c", 0.5, 0, 0.5], ["F", "4k", 0, 0, 0.2465], ["F", "8m", 0.25, 0.25, 0.2621]], "relaxed_in": "r²SCAN+U+rVV10 (U = 1 eV on Cr)", "before_relaxation": {"source": "a calculated one from the Alexandria database", "space_group": "Cmmm", "cell": {"a": 6.563, "b": 8.862, "c": 5.567}, "sites": [["In", "4g", 0.2754, 0, 0], ["Cr", "4j", 0, 0.2429, 0.5], ["F", "2c", 0.5, 0, 0.5], ["F", "4k", 0, 0, 0.2437], ["F", "8m", 0.25, 0.25, 0.2635]]}}, "values": {"formation_energy_eV_per_atom": -2.358, "energy_above_hull_meV_per_atom": 198, "band_gap_eV": 0.0, "states_at_fermi_level_per_eV_per_atom": 0.15, "unenhanced_sommerfeld_coefficient_mJ_per_K2_per_mol_of_atoms": 0.36, "density_g_per_cm3": 5.14, "volume_Å3_per_atom": 13.69, "magnetic_order": "antiferromagnetic", "kind_of_order_is_decided_in_this_method": true, "net_moment_μB_per_formula_unit": 0.0, "dimensions_of_bonding": 3, "is_polar": false, "nearest_neighbours_Å": {"Cr–F": 2.06, "In–F": 2.22}, "neighbours": {"In": "6 F (2 at 2.22 and 4 at 2.60 Å, the nearest two 74° apart) and 1 In at 2.87 Å [2 more F at 3.07 Å]", "Cr": "7 F (4 at 2.06, 1 at 2.24 and 2 at 2.50 Å)", "F1": "2 Cr at 2.24 Å (180° apart)", "F2": "2 In at 2.22 Å (106° apart) and 2 Cr at 2.50 Å", "F3": "2 Cr at 2.06 Å (102° apart) and 2 In at 2.60 Å"}, "shortest_distances_of_other_pairs_Å": {"Cr–Cr": 3.21, "In–Cr": 3.8}, "lowest_mixture_of_other_formulas": [{"formula": "CrF3", "space_group": "R-3c", "share_of_atoms": 0.606, "formation_energy_eV_per_atom": -3.045, "structure_is_from": "the Materials Project"}, {"formula": "InCrF6", "space_group": "R-3", "share_of_atoms": 0.242, "formation_energy_eV_per_atom": -2.931, "structure_is_from": "Alexandria"}, {"formula": "In", "share_of_atoms": 0.151}], "energy_above_that_mixture_meV_per_atom": 198}, "notes_on_the_results": {"notes": ["A learned potential took the relaxation's first steps, and DFT finished it. Its relaxation looked for no distortion of lower symmetry, except any that an order of spins or orbitals brings. A separate calculation of its harmonic phonons, in the same method, gave an imaginary mode. That may mean that the crystal would distort at 0 K, but in a metal or a magnet it can also be only an error of that calculation. These values are for the structure as given.", "Through its 6 F, In shares edges with 3 In and 4 Cr, and corners with 4 Cr. Through its 7 F, Cr shares edges with 4 In and 3 Cr, and corners with 4 In and 1 Cr.", "Occupations of the d shells' natural orbitals, out of 1 for each spin, with U = 1 eV on Cr: Cr, majority 0.99 × 3, 0.97, 0.16 and minority 0.11, 0.07, 0.04 × 2, 0.03.", "The electrons with a U may settle in several states, and this is the lowest that a search found in this cell.", "Its electrons could fill whole bands, but these overlap the next by at least 1.24 eV.", "The crystal comes out as a metal with its U, which suits insulators: a U favours moments, and an order of charges or orbitals that would open a gap can be missed."]}, "run_times": {"relaxation_and_ground_state": ["The learned potential PET-OMat, first guess at the structure, which DFT may not use (11 atoms): 9 s on 4 vCPUs (AMD EPYC).", "r²SCAN+U+rVV10 single point, 8 runs (spin-polarised): from 15 s (11 atoms, 60 k-points) to 32 s (11 atoms, 180 k-points, light settings) on 4 vCPUs (Intel Xeon), summing to 2.8 min.", "r²SCAN+U+rVV10 single point, 11 runs (spin-polarised, light settings): from 5 s (11 atoms, 216 k-points) to 27 s (22 atoms, 108 k-points) on 16 vCPUs, summing to 3.3 min.", "r²SCAN+U+rVV10 search for the lowest filling of the orbitals, 2 runs (spin-polarised, light settings): 25 s (22 atoms, 16 k-points) and 1.8 min (11 atoms, 3×3×3 k-mesh) on 4 vCPUs (Intel Xeon).", "r²SCAN+U+rVV10 relaxation, 3 runs (spin-polarised): from 25 s (11 atoms, 240 k-points, 9 steps) to 50 s (22 atoms, 288 k-points, 5 steps) on 16 vCPUs (Intel Xeon), summing to 1.8 min.", "r²SCAN+U+rVV10 single point with band energies (22 atoms, 288 k-points, bands at 145 k-points, spin-polarised): 67 s on 16 vCPUs (Intel Xeon).", "Together these used 2.0 vCPU-hours."]}}